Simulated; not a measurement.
{"title": "A matched pair for the selective deposition of Ru: RuO₄, with CF₃COOH as the inhibitor, on TiN(100) and on SiO₂", "precursor": "RuO₄ [ruthenium tetroxide]", "inhibitor": "CF₃COOH [trifluoroacetic acid]", "co-reactant": "H₂ [hydrogen]", "series": ["Selective deposition: each precursor, after CF₃COOH [trifluoroacetic acid], on two surfaces. The first is bare TiN(100), and the second is amorphous SiO₂ with 4.1 OH per nm²", "Selective deposition: RuO₄ [ruthenium tetroxide], after each inhibitor, on two surfaces. The first is bare TiN(100), and the second is amorphous SiO₂ with 4.1 OH per nm²"], "method": "Plane-wave PAW DFT, on periodic slabs. Learned potentials quenched any glass and proposed the poses and paths, and r²SCAN+rVV10 refined the lowest, so it gives the structures, bond lengths and charges. The other functionals' energies are single points on those structures, with hybrids only where the slab has a gap. A lower pose or path may exist, and only a few sorts of first reaction were searched. On a layer those were up to three sorts at what is left of the surface, and one attack on the inhibitor.", "known_errors": "Such calculations failed our test of whether they predict a measured selectivity. A kinetic rule, which we fixed beforehand, turned their energies into a call of growth on one surface, on the other, or with no selectivity. It was right for 22 of 50 published cases (44%), where always saying “no selectivity” is right for 25. Of the 25 selective cases it got 6 and had 3 backwards, and it called 9 of the other 25 selective. Where all the functionals agreed it was right for 19 of 38. On 24 further cases it got 11, as does that same guess. This tests the slabs, the energies and that rule together, and says nothing of any one energy's accuracy. The simpler comparisons of rates that are given here weren't tested themselves, and neither they nor the methods' agreement should be read as a forecast of whether or where a film grows. Each surface is one small, ideal patch, which is taken to stay as it is. A rate is that of the most reactive site that was found, however scarce, so a face with few such sites can seem as reactive as one with many. Steps, grain boundaries, dirt, later reactions, the precursor's decomposition in the gas and the growth of nuclei are left out, so a ratio of first steps' rates isn't a film's selectivity. This method's transition states missed our check against measurements: r²SCAN+rVV10 put 18 of 19, mostly of small molecules on silicon and metals, lower against the gas than experiments do, and was off by 0.38 eV on average (76% of their mean size, or 3.7 decades in a rate at 250 °C), and rev-vdW-DF2 by 0.30 eV (59%). A second check judged r²SCAN+rVV10's mean errors by pass marks that we fixed beforehand. Its measurements are mostly of small molecules, and its desorptions mostly of weakly bound ones, near 200 K. The 55 free-energy barriers to desorption from metals were 22% off, mostly too high, which passes, but is no better than guessing one value for all (rev-vdW-DF2 was 30% off, mostly too low, and misses). Without Au and Ag r²SCAN+rVV10's error is 32%, which would miss. The 31 on bare oxides and graphite were 18% off, which passes (rev-vdW-DF2 was 29% off, and misses). The 20 prefactors of desorption were 1.5 decades off, mostly too high, which only just passes, but is no better than guessing one value for all. The 16 free-energy barriers to a first reaction on metals were 26% off, mostly too low, which misses (rev-vdW-DF2 was 26% off, mostly too low, and misses). The 14 free-energy barriers to a layer's decomposition on metals were 51% off, mostly too high, which misses, and is no better than guessing one value for all (rev-vdW-DF2 was 50% off, and misses). The worst was four times too high, in a perfect layer that left its fragments no free site, and 3 more layers gave no value. The 10 chances that a precursor reacts at a collision were 4.2 decades off, too high in 8, which misses, and is no better than guessing one value for all (rev-vdW-DF2 was 4.0 decades off, too high in 8, and misses). About half of those references are our estimates from the dose that saturates a face, whereas the calculation is for its best site. The 12 chances that H₂ or CH₄ reacts at a collision with a metal were 1.6 decades off, too high in 12, which passes (rev-vdW-DF2 was 1.0 decades off, too high in 10, and passes). The 43 full layers' densities were 27% off, which misses. On metals the outcome was right for 42 of 43 molecules that react on heating, and 18 of 27 that leave whole, which misses. Another 5 of its slowest cases hadn't ended. No rate was checked for a precursor of Mo, Ru or Hf, on a native oxide, or for any precursor on a layer. The SiO₂ slab isn't in its lowest form. The values here count from the slab as it was prepared, unless they say otherwise.", "definitions": "Energies are electronic ones, in eV, with no zero-point term. A binding energy, a top and a reaction energy count from the surface and the molecule apart, and are negative where they lie lower. A reaction's top is its highest saddle, or what stands in for one, and its products may lie higher still. Its barrier is that top above the whole molecule's bound state, as it's given. No barrier was searched between that state and the gas or a path's start, so the desorption barrier is taken as the binding's size. A reaction's values are those of the site where its path was followed, and its product may lie lower at another. A table of the fastest reaction's rates takes each method's own fastest at each temperature. But on a layer each reaction's way in from the gas was followed too, and gives the top where it's the harder step. A layer's loss counts from the intact layer, with any co-reactant apart. It's that of one of the better-held molecules, so a weaker one may go sooner, and the last ones later. A method that has no value for it is given r²SCAN+rVV10's in the fates. Those and the uptakes are a freshly dosed layer's, before any co-reactant. A star marks what is bound to the surface, and ·H a molecule or ligand that has taken up a hydrogen.", "rates": {"about": "Rates are by transition-state theory, from each named method's energies on r²SCAN+rVV10's structures, with a value for each temperature. The spread is the range of the methods' logarithms. rev-vdW-DF2 and optB88-vdW are close kin, so their agreement shows little. Gases are ideal, with their translation, rigid rotation, symmetry number and spin. Calculated vibrations are r²SCAN+rVV10's harmonic ones, of the whole molecule and of the surface's light atoms that it engages. A small imaginary one counts as real, and any under 50 cm⁻¹ is raised to that. Vibrations from the clean face are r²SCAN+rVV10's harmonic ones for the same sort of state without the inhibitor, so they leave out any entropy that crowding takes. Estimated vibrations come from a rule of ours, which turns a gas's rigid motions into soft vibrations and is fitted to calculated ones, so their prefactors are only typical ones. On 919 calculated states, most of them outside that fit, it misses the free energy's thermal part by 12% on average (about 13-fold in a rate at 280 °C), and by far more with bulky ligands, so it's shifted to match a like calculated state where there is one. Every site is taken to cover 0.2 nm², to match the calculated one, to ignore its neighbours and to trap each molecule that strikes it while it's empty. Desorption follows from that by detailed balance. “At once” marks a constant over kT/h, about 10¹³ s⁻¹, where this theory fails and no spread is given. A reaction's rate is how fast an unreacted site is converted for good, if that were its only reaction. A product can fall back until its by-product leaves, or until a further step uses it up, which is assumed to take a second. Only the time that a site spends unreacted is counted, so a rate can exceed that step's. A reaction with no barrier, whose product lies below the bound molecule, is taken straight from the gas, with no wait as that molecule, so its rate is an upper limit. A layer's group that leaves as a molecule counts as lost only once it's in the gas. An H atom that splits off an arriving molecule on a metal is assumed not to return. The rate includes the wait for a molecule, so it can't exceed the collisions, and methods that all reach that limit may still differ on the barrier. Tunnelling, other conformers and a weakly bound molecule's free gliding are left out, so the spread isn't the whole error. These are single steps on an ideal face, and not rates of growth.", "celsius": [150, 250, 350], "pressures_Pa": {"precursor": 10, "inhibitor": 100, "co-reactant": 100}}, "surfaces": {"TiN(100)": {"is": "bare TiN(100)", "work_function_eV": {"r²SCAN+rVV10": 2.79}}, "SiO₂": {"is": "amorphous SiO₂ with 4.1 OH per nm²", "note": "This is one patch of 1.5 nm² of one glass, whose sites differ from each other and from other patches'. It has strained small rings, and hollows about 5 Å deep.", "slab's_band_edges_from_the_vacuum_eV": {"r²SCAN+rVV10": {"highest_filled": -8.15, "lowest_empty": -1.93}, "HSE06-D3(BJ)": {"highest_filled": -9.09, "lowest_empty": -1.75}}}}, "precursor_on_the_clean_surfaces": {"TiN(100)": {"cell": "1.16 nm², 104 atoms before the gas, 3×3 k-points and 540 eV", "doubts": ["Some of these results are doubtful; see the notes after them."], "whole_molecule": {"held_by": "4 bonds between its O and the face's Ti and 1 bond between its Ru and the face's N", "shortest_distances_Å": {"its O to the face's Ti": 1.73, "its Ru to the face's N": 1.98}, "its_most_stretched_bond": "Ru–O, by 22%", "bader_charge_of_the_bound_molecule_e": -2.63, "binding_energy_eV": {"r²SCAN+rVV10": -8.75, "rev-vdW-DF2": -7.29, "optB88-vdW": -7.72, "spread": "1.46 eV (17%)"}, "vibrations": "calculated", "desorption": {"log10_prefactor_per_second_at_250_C": 17.5, "log10_rate_constant_per_second": {"r²SCAN+rVV10": [-85.8, -66.1, -52.7], "rev-vdW-DF2": [-68.4, -51.9, -40.8], "optB88-vdW": [-73.5, -56.1, -44.3], "spread": [17.4, 14.2, 11.9]}}}, "fastest_reaction_by_r²SCAN+rVV10_at_250_C": {"equation": "RuO₄ → RuO₂* + O* + O*, in which further bonds part too", "doubts": ["Some of these results are doubtful; see the notes after them."], "sort": "scission of its Ru–O bond", "lengths_at_its_top_Å": {"Ru–O, parting": 2.93}, "bader_charge_of_the_gas's_atoms_at_its_end_e": -3.13, "reaction_energy_eV": {"r²SCAN+rVV10": -7.85, "rev-vdW-DF2": -6.43, "optB88-vdW": -6.95, "spread": "1.42 eV (18%)"}, "vibrations": "calculated", "log10_prefactor_per_second_at_250_C": 12.9, "notes_on_the_results": {"doubts": ["By r²SCAN+rVV10 at 250 °C its product mostly falls back, so its rate rests on the assumed further step, and would be higher if that is quicker.", "One of its bonds parts where no saddle was located, so its saddle is that of another stage.", "Bonds other than its own changed too, and the energies include that."]}}, "notes_on_the_results": {"doubts": ["The bound molecule has a bond far longer than in the gas (Ru–O, by 22%), so it's only loosely called whole."]}}, "SiO₂": {"cell": "1.45 nm², 101 atoms before the gas, 1×1 k-points and 540 eV", "whole_molecule": {"held_by": "no bond or hydrogen bond, going by distances", "shortest_distances_Å": {"its Ru to the face's O": 3.24}, "bader_charge_of_the_bound_molecule_e": -0.02, "binding_energy_eV": {"r²SCAN+rVV10": -0.64, "rev-vdW-DF2": -0.49, "optB88-vdW": -0.7, "HSE06-D3(BJ)": -0.7, "ωB97M-V": -0.62, "spread": "0.21 eV (33%)"}, "vibrations": "calculated", "desorption": {"log10_prefactor_per_second_at_250_C": 15.2, "log10_rate_constant_per_second": {"r²SCAN+rVV10": [8.9, 10.1, 10.9], "rev-vdW-DF2": [10.6, 11.5, 12.1], "optB88-vdW": [8.2, 9.5, 10.4], "HSE06-D3(BJ)": [8.2, 9.6, 10.5], "ωB97M-V": [9.1, 10.3, 11.1], "spread": [2.4, 2.0, 1.7]}}}, "fastest_reaction_by_r²SCAN+rVV10_at_250_C": {"equation": "O–H* + RuO₄ → O–RuO₃(OH)*", "doubts": ["Some of these results are doubtful; see the notes after them."], "sort": "addition of the face's O–H to its oxo ligand", "lengths_at_its_top_Å": {"O–H, parting": 1.39, "H–O, forming": 1.07, "Ru–O, forming": 2.22}, "bader_charge_of_the_gas's_atoms_at_its_end_e": -0.1, "reaction_energy_eV": {"r²SCAN+rVV10": 0.51, "rev-vdW-DF2": 0.62, "optB88-vdW": 0.41, "HSE06-D3(BJ)": 0.64, "ωB97M-V": 0.67, "spread": "0.26 eV (51%)"}, "vibrations": "calculated", "log10_prefactor_per_second_at_250_C": 11.0, "notes_on_the_results": {"doubts": ["By r²SCAN+rVV10 at 250 °C its product mostly falls back, so its rate rests on the assumed further step, and would be higher if that is quicker."]}}}}, "inhibitor_on_the_clean_surfaces": {"TiN(100)": {"cell": "1.16 nm², 104 atoms before the gas, 3×3 k-points and 570 eV", "whole_molecule": {"held_by": "1 bond between its O and the face's Ti and 1 bond between its C and the face's Ti", "shortest_distances_Å": {"its O to the face's Ti": 1.88, "its C to the face's Ti": 2.25}, "its_most_stretched_bond": "C–O, by 18%", "bader_charge_of_the_bound_molecule_e": -1.21, "binding_energy_eV": {"r²SCAN+rVV10": -1.7, "rev-vdW-DF2": -1.25, "optB88-vdW": -1.49, "spread": "0.45 eV (26%)"}, "vibrations": "calculated", "desorption": {"log10_prefactor_per_second_at_250_C": 18.3, "log10_rate_constant_per_second": {"r²SCAN+rVV10": [-1.4, 2.4, 4.9], "rev-vdW-DF2": [3.8, 6.6, 8.5], "optB88-vdW": [1.0, 4.3, 6.6], "spread": [5.2, 4.2, 3.6]}}}, "fastest_reaction_by_r²SCAN+rVV10_at_250_C": {"equation": "CF₃COOH → O₂CCF₃* + H*, with the H going to the face's N", "doubts": ["Some of these results are doubtful; see the notes after them."], "sort": "scission of its O–H bond at the face's N", "bader_charge_of_the_gas's_atoms_at_its_end_e": -0.46, "vibrations": "calculated", "notes_on_the_results": {"doubts": ["No barrier was found on the path to its product, so its rate is an upper limit."]}}}, "SiO₂": {"cell": "1.45 nm², 101 atoms before the gas, 1×1 k-points and 570 eV", "whole_molecule": {"held_by": "1 hydrogen bond between its H and the face's O and 1 hydrogen bond between its O and the face's H", "shortest_distances_Å": {"its H to the face's O": 1.69, "its O to the face's H": 1.75}, "its_most_stretched_bond": "O–H, by 3%", "bader_charge_of_the_bound_molecule_e": -0.03, "binding_energy_eV": {"r²SCAN+rVV10": -1.03, "rev-vdW-DF2": -0.92, "optB88-vdW": -1.11, "HSE06-D3(BJ)": -0.98, "ωB97M-V": -0.98, "spread": "0.19 eV (18%)"}, "vibrations": "calculated", "desorption": {"log10_prefactor_per_second_at_250_C": 17.8, "log10_rate_constant_per_second": {"r²SCAN+rVV10": [6.7, 8.9, 10.3], "rev-vdW-DF2": [8.0, 9.9, 11.1], "optB88-vdW": [5.7, 8.0, 9.6], "HSE06-D3(BJ)": [7.4, 9.4, 10.7], "ωB97M-V": [7.3, 9.3, 10.7], "spread": [2.3, 1.9, 1.5]}}}, "fastest_reaction_by_r²SCAN+rVV10_at_250_C": {"equation": "OH* + CF₃COOH → O₂CCF₃* + H₂O", "sort": "condensation of its O–H with the face's O–H group", "lengths_at_its_top_Å": {"O–H, parting": 1.35, "Si–O, parting": 1.81, "H–O, forming": 1.08, "Si–O, forming": 1.92}, "reaction_energy_with_the_by_product_in_the_gas_eV": {"r²SCAN+rVV10": 0.11, "rev-vdW-DF2": 0.14, "optB88-vdW": 0.03, "HSE06-D3(BJ)": 0.11, "ωB97M-V": 0.08, "spread": "0.11 eV (100%)"}, "the_same_with_the_product_settled_to_a_lower_form_which_the_rates_do_not_use_eV": {"r²SCAN+rVV10": -0.07, "rev-vdW-DF2": -0.05, "optB88-vdW": -0.14, "HSE06-D3(BJ)": -0.09, "ωB97M-V": -0.08, "spread": "0.09 eV"}, "desorption_barrier_of_the_by_product_eV": {"r²SCAN+rVV10": 0.67, "rev-vdW-DF2": 0.6, "optB88-vdW": 0.65, "HSE06-D3(BJ)": 0.63, "ωB97M-V": 0.59, "spread": "0.08 eV (12%)"}, "vibrations": "calculated", "log10_prefactor_per_second_at_250_C": 11.6}, "other_reactions": [{"equation": "CF₃COOH → O₂CCF₃* + H*, opening one of the face's Si–O bonds", "doubts": ["Some of these results are doubtful; see the notes after them."], "notes_on_the_results": {"doubts": ["At 250 °C its product mostly falls back.", "A path with a saddle 0.30 eV lower was passed over, for its poorer product or its other stages.", "Its reaction energy is that of a lower form of the product, to which no way was calculated."]}}]}}, "inhibitor_layers": {"TiN(100)": {"form": "a layer of C₂O₂F₃ from CF₃COOH, held by O–Ti bonds (CF₃COOH → C₂O₂F₃* + ½ H₂)", "molecules_in_the_cell": 10, "molecules_per_nm2": 5.6, "height_Å": 4.7, "bonds_to_the_face": {"O–Ti": {"for_each_molecule": 2.0, "mean_Å": 2.05}}, "share_of_the_face_hidden_from_above": 0.94, "widest_opening_from_above_Å": 0.9, "widest_opening_with_one_missing_Å": 3.1, "energy_of_adding_the_first_eV": {"r²SCAN+rVV10": -2.78, "rev-vdW-DF2": -2.46, "optB88-vdW": -2.65, "spread": "0.32 eV (12%)"}, "loss_by_heat": {"equation": "C₂F₃O₂* → C₂F₃O* + O*", "doubts": ["An acid's layer on a metal may also decompose by C–F scission, which wasn't searched, and so may go far sooner than this.", "Some of these results are doubtful; see the notes after them."], "reaction_energy_eV": {"r²SCAN+rVV10": 2.43, "rev-vdW-DF2": 2.5, "optB88-vdW": 2.34, "spread": "0.16 eV (7%)"}, "vibrations": "calculated and estimated", "log10_rate_of_crossing_its_top_per_molecule_per_second": {"r²SCAN+rVV10": [-17.6, -11.7, -7.7], "rev-vdW-DF2": [-18.3, -12.3, -8.2], "optB88-vdW": [-16.7, -11.0, -7.1], "spread": [1.6, 1.3, 1.1]}, "notes_on_the_results": {"doubts": ["By r²SCAN+rVV10 at 250 °C its product mostly falls back, so its rate of crossing is an upper limit on its decomposing by this path.", "In C₂F₃O₂* → C₂F₃O* + O* nothing was followed to the gas. Its products lie where the path ended, which may be far above their lowest places. So the molecule may decompose nearly as fast as it crosses that top.", "The layer is crowded, in that its weakest molecule gains 0.4 eV less than a lone one in r²SCAN+rVV10. Any one molecule's loss can relieve that, so a fast loss may only thin the layer."]}}, "loss_by_H₂": {"equation": "C₂F₃O₂* + H₂ → CF₃COOH + H*", "doubts": ["Some of these results are doubtful; see the notes after them."], "note": "In r²SCAN+rVV10 its top is crossed far faster than this, and the rate is set by the escape of what leaves.", "reaction_energy_with_the_by_product_adsorbed_eV": {"r²SCAN+rVV10": 1.51, "rev-vdW-DF2": 1.58, "optB88-vdW": 1.58, "spread": "0.07 eV (5%)"}, "reaction_energy_with_the_by_product_in_the_gas_eV": {"r²SCAN+rVV10": 3.02, "rev-vdW-DF2": 2.64, "optB88-vdW": 2.93, "spread": "0.38 eV (13%)"}, "vibrations": "calculated", "log10_rate_per_molecule_per_second": {"r²SCAN+rVV10": [-26.6, -19.6, -14.9], "rev-vdW-DF2": [-22.0, -15.9, -11.8], "optB88-vdW": [-25.5, -18.7, -14.2], "spread": [4.6, 3.7, 3.1]}, "notes_on_the_results": {"doubts": ["A stretch of its way has no located saddle, and a higher one may lie there.", "The layer is crowded, in that its weakest molecule gains 0.4 eV less than a lone one in r²SCAN+rVV10. Any one molecule's loss can relieve that, so a fast loss may only thin the layer."]}}}, "SiO₂": {"form": "a layer of C₂O₂F₃ from CF₃COOH, held by O–Si bonds, in place of some of the face's OH (CF₃COOH + OH* → C₂O₂F₃* + H₂O)", "molecules_in_the_cell": 5, "molecules_per_nm2": 3.4, "height_Å": 2.2, "bonds_to_the_face": {"O–Si": {"for_each_molecule": 1.0, "mean_Å": 1.66}}, "hydrogen_bonds": {"the face's O–H to its O": {"for_each_molecule": 0.2, "mean_Å": 1.77}}, "share_of_the_face_hidden_from_above": 0.7, "widest_opening_from_above_Å": 3.2, "widest_opening_with_one_missing_Å": 4.5, "face's_protons_left_in_the_cell": {"O–H": 1}, "energy_of_adding_the_first_eV": {"r²SCAN+rVV10": -0.07, "rev-vdW-DF2": -0.05, "optB88-vdW": -0.14, "HSE06-D3(BJ)": -0.09, "ωB97M-V": -0.08, "spread": "0.09 eV"}, "loss_by_heat": {"equation": "C₂F₃O₂* + H* → CF₃COOH", "doubts": ["Some of these results are doubtful; see the notes after them."], "reaction_energy_with_the_by_product_in_the_gas_eV": {"r²SCAN+rVV10": 1.47, "rev-vdW-DF2": 1.15, "optB88-vdW": 1.31, "HSE06-D3(BJ)": 1.39, "ωB97M-V": 1.44, "spread": "0.32 eV (22%)"}, "vibrations": "calculated", "log10_rate_per_molecule_per_second": {"rev-vdW-DF2": [5.5, 7.8, 8.8], "optB88-vdW": [3.5, 6.3, 8.0], "HSE06-D3(BJ)": [2.6, 5.5, 7.2], "ωB97M-V": [2.0, 5.0, 6.7]}, "notes_on_the_results": {"doubts": ["Another proposed path, which might be lower, came to nothing in DFT.", "The step C₂F₃O₂* + H* → CF₃COOH uses up a cell's 1 remaining acidic H, so by itself it can take at most 1 of its 5 molecules, and only thins the layer.", "The layer is crowded, in that its weakest molecule gains 0.3 eV less than a lone one in r²SCAN+rVV10. Any one molecule's loss can relieve that, so a fast loss may only thin the layer."]}}, "loss_by_H₂": {"equation": "C₂F₃O₂* + H₂ → CF₃COOH + H*", "doubts": ["Some of these results are doubtful; see the notes after them."], "reaction_energy_with_the_by_product_in_the_gas_eV": {"r²SCAN+rVV10": 1.09, "rev-vdW-DF2": 0.88, "optB88-vdW": 1.1, "HSE06-D3(BJ)": 0.84, "ωB97M-V": 1.04, "spread": "0.26 eV (24%)"}, "vibrations": "calculated", "log10_rate_per_molecule_per_second": {"r²SCAN+rVV10": [-19.0, -14.8, -12.0], "rev-vdW-DF2": [-18.2, -14.2, -11.4], "optB88-vdW": [-19.4, -15.1, -12.3], "HSE06-D3(BJ)": [-18.9, -14.7, -11.9], "ωB97M-V": [-21.6, -16.9, -13.7], "spread": [3.4, 2.7, 2.3]}, "notes_on_the_results": {"doubts": ["The layer is crowded, in that its weakest molecule gains 0.3 eV less than a lone one in r²SCAN+rVV10. Any one molecule's loss can relieve that, so a fast loss may only thin the layer."]}}}}, "precursor_on_a_full_layer": {"TiN(100)": {"cell": "1.78 nm², with 230 atoms in the slab and its layer, 2×2 k-points and a cutoff of 570 eV", "not_searched": ["No attack on the inhibitor was searched, since none of the usual sorts suits it and this precursor."], "whole_molecule": {"held_by": "no bond or hydrogen bond, going by distances", "shortest_distances_Å": {"its Ru to an inhibitor's F": 3.35}, "height_of_its_Ru_above_the_undisturbed_layer's_highest_heavy_atom_Å": 2.8, "bader_charge_of_the_bound_molecule_e": -0.04, "binding_energy_eV": {"r²SCAN+rVV10": -0.29, "rev-vdW-DF2": -0.18, "optB88-vdW": -0.31, "spread": "0.13 eV (45%)"}, "vibrations": "estimated", "desorption": {"log10_rate_constant_per_second": {"r²SCAN+rVV10": ["at once", "at once", "at once"], "rev-vdW-DF2": ["at once", "at once", "at once"], "optB88-vdW": ["at once", "at once", "at once"]}}}}, "SiO₂": {"note": "These take the layer as given, though r²SCAN+rVV10 doesn't show it to stay at 150 or 250 or 350 °C.", "cell": "1.45 nm², with 126 atoms in the slab and its layer, 1×1 k-points and a cutoff of 570 eV", "not_searched": ["No attack on the inhibitor was searched, since none of the usual sorts suits it and this precursor."], "whole_molecule": {"held_by": "no bond or hydrogen bond, going by distances", "shortest_distances_Å": {"its Ru to an inhibitor's F": 3.24}, "height_of_its_Ru_above_the_undisturbed_layer's_highest_heavy_atom_Å": -0.6, "bader_charge_of_the_bound_molecule_e": 0.0, "binding_energy_eV": {"r²SCAN+rVV10": -0.47, "rev-vdW-DF2": -0.32, "optB88-vdW": -0.49, "HSE06-D3(BJ)": -0.39, "spread": "0.17 eV (36%)"}, "vibrations": "estimated", "desorption": {"log10_prefactor_per_second_at_250_C": 15.4, "log10_rate_constant_per_second": {"r²SCAN+rVV10": [11.2, 12.0, 12.5], "rev-vdW-DF2": [12.9, "at once", "at once"], "optB88-vdW": [10.9, 11.7, 12.3], "HSE06-D3(BJ)": [12.1, 12.7, "at once"], "spread": [2.0, null, null]}}}, "fastest_reaction_by_r²SCAN+rVV10_at_250_C": {"equation": "O–H* + RuO₄ → O–RuO₃(OH)*", "doubts": ["Some of these results are doubtful; see the notes after them."], "sort": "addition of the face's O–H to its oxo ligand", "lengths_at_its_top_Å": {"O–H, parting": 1.41, "H–O, forming": 1.06, "Ru–O, forming": 2.38}, "reaction_energy_eV": {"r²SCAN+rVV10": 1.25, "rev-vdW-DF2": 1.52, "optB88-vdW": 1.26, "HSE06-D3(BJ)": 1.63, "spread": "0.38 eV (30%)"}, "vibrations": "from the clean face and estimated", "log10_prefactor_per_second_at_250_C": 11.2, "notes_on_the_results": {"doubts": ["By r²SCAN+rVV10 at 250 °C its product mostly falls back, so its rate rests on the assumed further step, and would be higher if that is quicker."]}}}}, "precursor_on_a_layer_with_one_molecule_missing": {"TiN(100)": {"cell": "1.78 nm², with 223 atoms in the slab and its layer, 2×2 k-points and a cutoff of 570 eV", "not_searched": ["No further reaction was searched, since in the learned potential the precursor reacts freely with the face itself."], "whole_molecule": {"held_by": "bonding of its O to the face's Ti", "shortest_distances_Å": {"its O to the face's Ti": 1.78}, "height_of_its_Ru_above_the_undisturbed_layer's_highest_heavy_atom_Å": -1.5, "bader_charge_of_the_bound_molecule_e": -1.12, "binding_energy_eV": {"r²SCAN+rVV10": -4.3, "rev-vdW-DF2": -3.34, "optB88-vdW": -3.78, "spread": "0.96 eV (22%)"}, "vibrations": "estimated", "desorption": {"log10_prefactor_per_second_at_250_C": 17.8, "log10_rate_constant_per_second": {"r²SCAN+rVV10": [-33.1, -23.3, -16.8], "rev-vdW-DF2": [-21.7, -14.1, -9.0], "optB88-vdW": [-26.9, -18.4, -12.6], "spread": [11.4, 9.2, 7.8]}}}, "fastest_reaction_by_r²SCAN+rVV10_at_250_C": {"equation": "RuO₄ → RuO₃* + O*", "doubts": ["Some of these results are doubtful; see the notes after them."], "sort": "scission of its Ru–O bond", "lengths_at_its_top_Å": {"Ru–O, parting": 2.66}, "reaction_energy_eV": {"r²SCAN+rVV10": -3.63, "rev-vdW-DF2": -2.58, "optB88-vdW": -3.12, "spread": "1.05 eV (29%)"}, "vibrations": "from the clean face and estimated", "log10_prefactor_per_second_at_250_C": 13.2, "notes_on_the_results": {"doubts": ["By r²SCAN+rVV10 at 250 °C its product mostly falls back, so its rate rests on the assumed further step, and would be higher if that is quicker."]}}}, "SiO₂": {"note": "These take the layer as given, though r²SCAN+rVV10 doesn't show it to stay at 150 or 250 or 350 °C.", "cell": "1.45 nm², with 121 atoms in the slab and its layer, 1×1 k-points and a cutoff of 570 eV", "not_searched": ["No attack on the inhibitor was searched, since none of the usual sorts suits it and this precursor."], "whole_molecule": {"held_by": "no bond or hydrogen bond, going by distances", "shortest_distances_Å": {"its Ru to the face's O": 3.08}, "height_of_its_Ru_above_the_undisturbed_layer's_highest_heavy_atom_Å": -1.6, "bader_charge_of_the_bound_molecule_e": -0.01, "binding_energy_eV": {"r²SCAN+rVV10": -0.53, "rev-vdW-DF2": -0.38, "optB88-vdW": -0.53, "HSE06-D3(BJ)": -0.51, "ωB97M-V": -0.48, "spread": "0.15 eV (28%)"}, "vibrations": "estimated", "desorption": {"log10_prefactor_per_second_at_250_C": 15.4, "log10_rate_constant_per_second": {"r²SCAN+rVV10": [10.4, 11.4, 12.0], "rev-vdW-DF2": [12.2, 12.9, "at once"], "optB88-vdW": [10.5, 11.4, 12.1], "HSE06-D3(BJ)": [10.7, 11.6, 12.2], "ωB97M-V": [11.0, 11.8, 12.4], "spread": [1.8, 1.5, null]}}}, "fastest_reaction_by_r²SCAN+rVV10_at_250_C": {"equation": "O–H* + RuO₄ → O–RuO₃(OH)*", "doubts": ["Some of these results are doubtful; see the notes after them."], "sort": "addition of the face's O–H to its oxo ligand", "lengths_at_its_top_Å": {"O–H, parting": 1.37, "H–O, forming": 1.08, "Ru–O, forming": 2.22}, "reaction_energy_eV": {"r²SCAN+rVV10": 0.59, "rev-vdW-DF2": 0.79, "optB88-vdW": 0.57, "HSE06-D3(BJ)": 0.76, "ωB97M-V": 0.73, "spread": "0.22 eV (37%)"}, "vibrations": "from the clean face and estimated", "log10_prefactor_per_second_at_250_C": 11.2, "notes_on_the_results": {"doubts": ["By r²SCAN+rVV10 at 250 °C its product mostly falls back, so its rate rests on the assumed further step, and would be higher if that is quicker."]}}}}, "comparison": {"about": "These are calculated steps on ideal slabs, and no forecast of whether or where a film grows, even where the methods agree. A rule that we built on such steps called 22 of 50 published cases of selective deposition rightly (44%), where always saying “no selectivity” gets 25. What follows comes from the same states as the rates above. The precursor's uptake is how often an empty site gains it for at least a second. Where the bound molecule stays that long, every collision is assumed to count, less any that a calculated saddle before that state turns back. Otherwise it's the collisions times the chance of its likeliest reaction that leaves its central atom there. It has a range where a product can fall back or carry that atom off, or where the whole molecule, if it ignored its neighbours, would fill most sites but leaves within a second, as the further step that uses that state up takes a second or no time. Where r²SCAN+rVV10 has a by-product leave within that second, its calculated exit is the further step, and gives no range. By our own criterion the inhibitor stays where a lone molecule takes the layer's form within 100 s at 100 Pa, and then can't return to the gas within a second. A form that loses an H to a metal, or an acidic one to a bare metallic nitride's N or a metal's adsorbed O (whose hop to the metal is assumed), stays instead unless it's over 0.2 eV uphill in free energy, with that H adsorbed or gone as H₂ at 0.1 Pa, and always where we lack the H's energy. The layer is then taken to be complete, unless heat removes one of its molecules, or takes one over the top of a scission on a metal (other than a β hydrogen's), within a second, which may only thin it, and the precursor then has no rate. Nor has it where a form that wouldn't last crosses such a top, or loses one of two fragments other than H, sooner than it returns to the gas. Otherwise, where no form stays the surface is taken to be clean, though a few molecules may still break there, and where only another form does, whose layer wasn't calculated, the precursor has no rate. A layer is full by our own cut-off on what a further molecule gains, and a missing molecule's site is as it was before the inhibitor came. Further bonds, cross-links and reactions of a molecule's leftover ligands are left out, and only a few sorts of loss were searched. A form that has given off a by-product is assumed not to return, though on a hydroxylated oxide it might, by taking a neighbouring OH's proton.", "the_inhibitor's_fate": {"TiN(100)": {"note": "These leave out a possible way of decomposing, which wasn't searched.", "r²SCAN+rVV10": ["stays", "stays", "stays"], "rev-vdW-DF2": ["stays", "stays", "stays"], "optB88-vdW": ["stays", "stays", "stays"]}, "SiO₂": {"r²SCAN+rVV10": ["reacts too slowly to stay", "reacts too slowly to stay", "is thinned by heat"], "rev-vdW-DF2": ["reacts too slowly to stay", "reacts too slowly to stay", "reacts too slowly to stay"], "optB88-vdW": ["reacts too slowly to stay", "is thinned by heat", "is thinned by heat"], "HSE06-D3(BJ)": ["reacts too slowly to stay", "reacts too slowly to stay", "reacts too slowly to stay"], "ωB97M-V": ["reacts too slowly to stay", "reacts too slowly to stay", "reacts too slowly to stay"]}}, "log10_of_the_precursor's_uptake_on_TiN(100)_over_that_on_SiO₂": {"without the inhibitor": {"r²SCAN+rVV10": ["11.3 to 23.4", "10.0 to 22.0", "9.1 to 21.1"], "rev-vdW-DF2": ["12.2 to 24.7", "10.7 to 23.1", "9.6 to 21.9"], "optB88-vdW": ["10.1 to 22.2", "9.0 to 21.1", "8.2 to 20.3"], "spread": [2.5, 2.0, 1.6]}}, "at_250_C": {"the inhibitor": "By r²SCAN+rVV10, on TiN(100) the inhibitor stays, and on SiO₂ it reacts too slowly to stay. On TiN(100) the layer may decompose far sooner than calculated, by a scission that wasn't searched. On SiO₂ the inhibitor would react in about 10^2.0 s, so a longer dose or a slightly lower barrier would leave some of it. By optB88-vdW, on SiO₂ it is thinned by heat.", "without the inhibitor": "By r²SCAN+rVV10, on TiN(100) the precursor binds by 8.8 eV and stays, and is assumed to be taken up at every collision, which is an upper limit, as any barrier on its way in is left out. On TiN(100) its bound state already has a bond far longer than in the gas, and so is partly reacted. On SiO₂ the precursor is taken up by reacting (O–H* + RuO₄ → O–RuO₃(OH)*), at under 10^-10 s⁻¹, or at about 10^-6 s⁻¹ if that product, which can fall back, is used up at once. Its calculated uptake is at least tenfold faster on TiN(100) by all 3 methods."}}, "run_times": {"about": "Measured hours of all the calculations that this pair draws on, most of which other records share. A card is a GPU.", "programs": ["dft", "dft", "PET-MAD-S 1.6.0", "dft-python", "simple-dftd3 1.7"], "r²SCAN+rVV10": {"core_hours": 1677.74}, "rev-vdW-DF2": {"core_hours": 184.99}, "optB88-vdW": {"core_hours": 212.2}, "HSE06-D3(BJ)": {"core_hours": 43.36, "card_hours": 0.07}, "ωB97M-V": {"core_hours": 120.08, "card_hours": 0.13}, "searches, and other runs": {"core_hours": 915.88, "card_hours": 0.28}}}